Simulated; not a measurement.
{"formula": "Cu2B2SeS3", "space_group": "C2", "property": "point defect", "of": {"defect": "Se vacancy"}, "method": {"name": "DD-RSH-CAM supercell at one k-point, with the atoms held where r²SCAN left them after a search in PBEsol, and corrected for its size", "program": "VASP 6.6.1, with our DFT code for the band gap and the permittivities, and pydefect 0.10.1 for the correction", "known_error": "Seven anion vacancies' levels were 0.2 eV from measured ones on average."}, "notes": ["Charges from +2 to −2 were calculated, in a supercell of 64 atoms whose images lie 10.2 Å apart. There, at one mean-value k-point, away from Γ, VASP relaxed 14 defect structures with PBEsol, and then, with r²SCAN, the best at each charge that the defect held. A relaxation stops, often at its first step in the second functional, once it is predicted to gain under 4 meV more in the first or 8 meV in the second, and that gain is counted. One that runs out of steps may have up to 50 meV left. The size correction (after Kumagai and Oba) uses a static permittivity of 9.2 to 9.5 by axis.", "The remaining notes are on the crystal's structure and ground state.", "r²SCAN puts Cu's and Ag's filled d levels too high, so such a compound's gap is typically 0.6 to 1.1 eV too narrow, and can close."], "caution": "Some of these results are doubtful; see the notes after them.", "values": {"host_band_gap_eV": 2.89, "stable_charges": [2, 0, -1, -2], "transition_levels": [{"charges": "+2/0", "above_valence_band_eV": 1.01, "below_conduction_band_eV": 1.88}, {"charges": "0/-1", "above_valence_band_eV": 1.51, "below_conduction_band_eV": 1.38}, {"charges": "-1/-2", "above_valence_band_eV": 2.29, "below_conduction_band_eV": 0.6}]}, "structure": {"cell": {"a": 10.436, "b": 5.014, "c": 5.116, "beta": 118.37}, "sites": [["Cu", "4c", 0.1335, 0, 0.8728], ["B", "4c", 0.1283, 0.5226, 0.3879], ["Se", "2a", 0, 0.3104, 0], ["S", "2b", 0, 0.7168, 0.5], ["S", "4c", 0.2499, 0.7674, 0.3059]], "relaxed_in": "r²SCAN", "starting_structure": "a calculated one from the Open Quantum Materials Database"}, "ground_state": {"method": "r²SCAN", "program": "our DFT code", "energy_above_hull_meV_per_atom": 21, "magnetic_order": "none"}, "notes_on_the_results": {"notes": ["VASP then ran DD-RSH-CAM on five of the defect's structures and on the perfect cell, with the atoms held. Those are the states that were stable in r²SCAN or might become so, and the hybrid hasn't tested any other charge. The valence-band top is the perfect cell's highest level, moved by r²SCAN's step from its k-point to the true top, and the gap of 2.9 eV is DD-RSH-CAM's by our DFT code. DD-RSH-CAM's share of exact exchange falls from 100% at short range to 12% at long range, which is the inverse of the crystal's electronic permittivity, and is half way between at 0.3 Å. In our tests DD-RSH-CAM gives Cu₂O its measured gap, but makes those of CuCl, CuBr and CuI 0.5 to 0.8 eV too wide.", "As the Fermi level rises through the gap, the defect's charge goes from +2 to 0, then −1, then −2. (+2/0) lies 1.01 eV above the valence-band top and 1.88 eV below the conduction-band bottom. It takes more than one electron at once (negative U), and there the charge +1 lies 0.17 eV higher. (0/−1) lies 1.51 eV above the valence-band top and 1.38 eV below the conduction-band bottom. (−1/−2) lies 2.29 eV above the valence-band top and 0.60 eV below the conduction-band bottom.", "Counting from the valence-band top, the study from r²SCAN's energies, in HSE06's gap of 2.6 eV, has (+2/0) at 0.52 eV; (0/−1) at 1.37 eV; (−1/−2) at 2.01 eV. That puts (+2/0) 2.05 eV, (0/−1) 1.20 eV and (−1/−2) 0.56 eV below HSE06's conduction-band bottom.", "At a charge of +2, its 2 nearest B (at first 2.08 Å away) move about 0.6 Å outwards, and its 2 nearest Cu (at first 2.38 Å away) move about 0.3 Å outwards. At a charge of 0, one Cu atom nearby moves 2.2 Å, into the empty site, and then has 2 B at 2.11 Å and 1 Cu at 2.53 Å. At a charge of −1, with one unpaired electron and 71% of the atoms' spin on one Cu and two B, one Cu atom nearby moves 2.4 Å, into the empty site, and then has 2 B at 2.04 Å and 1 Cu at 2.50 Å. At a charge of −2, one Cu atom nearby moves 2.6 Å, into the empty site, and then has 2 B at 1.97 Å and 1 Cu at 2.45 Å.", "At a charge of 0, DD-RSH-CAM leaves a force of 0.8 eV/Å, net of any in the perfect cell, on an atom, so that state might gain up to some tenths of an eV by relaxing.", "At a charge of 0, −1 and −2 it has in effect become Cu on Se's site beside a vacancy of Cu. No barrier to that change was calculated, so a plain vacancy may persist, with other levels. Only the nearest neighbours are listed, so longer bonds may be left out."]}, "run_times": {"this_property": ["Our DFT code, r²SCAN DFPT permittivity and Born charges with their ground state (8 atoms, 128 k-points, further k-points of its own for the field's response): 28 s on 4 vCPUs (AMD EPYC 9R45).", "Our DFT code, RPA@r²SCAN dielectric matrix at one q-point with its ground state (8 atoms, 6 k-points, 1,057 empty bands, 150 eV screening cutoff): 28 s on 16 vCPUs (AMD EPYC).", "Our DFT code, DD-RSH-CAM single point (8 atoms, 75 k-points): 41 s on 16 vCPUs (AMD EPYC).", "Our DFT code, DD-RSH-CAM's screened stand-in single point with band energies (8 atoms, 75 k-points, bands at 3 k-points): 59 s on 16 vCPUs (AMD EPYC).", "Our DFT code, r²SCAN single point (8 atoms, 75 k-points): 9 s on 4 vCPUs (AMD EPYC).", "Our DFT code, HSE06 single point with band energies (8 atoms, 75 k-points, bands at 3 k-points): 45 s on 16 vCPUs (AMD EPYC).", "Our DFT code, r²SCAN single point with band energies (8 atoms, 180 k-points, bands at 4 k-points): 15 s on 4 vCPUs (AMD EPYC).", "Our DFT code, r²SCAN DFPT Γ-point phonons, permittivity and Born charges with their ground state (8 atoms, 128 k-points, further k-points of its own for the field's response): 28 s on 16 vCPUs (AMD EPYC).", "pydefect, finite-size charge corrections, 19 runs: 2 to 3 s each on 4 vCPUs, summing to 47 s.", "Its runs, timed or not, include those on the perfect crystal, and the semilocal search for the defect's structures."]}}